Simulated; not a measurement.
{"what": "The least recoil energy that knocks O off a surface, as in sputtering and in the ion step of plasma atomic layer etching", "surface": "a rearranged form of bare monoclinic HfO₂(001)", "kick": "It's given to the O atom, along the outward normal.", "series": "Other records change the material, its ending, the modifier, its coverage, the kicked atoms or the angle.", "method": "Born–Oppenheimer molecular dynamics in plane-wave PAW DFT, with r²SCAN in VASP, a cutoff of 400 eV and no dipole correction. It has Γ alone, Gaussian smearing of 0.08 eV, whose free energy it follows, and the PAW files Hf_pv and O.", "search": "The kicked atoms are given one common velocity, and the rest start still, at 0 K. Velocity Verlet moves them on VASP's forces, with no thermostat and a time step that keeps each move under about 0.1 Å. As bonds stretch, the electrons are solved again from spin-polarised starts, and a lower state is taken. A trial near the threshold then goes back to about where that state became the lower. The energy that it still gains is added to the outward motion of the kicked atoms and their ligands. A trial ends once the leading atom has turned back, or has come clear, with whatever it carries, by 2.5 Å more than the covalent radii's sum and at least 4 Å, or by 0.8 Å less once it's over the whole slab and pulled by under 0.2 eV/Å. One that does neither in 1.6 ps or 700 steps, or that nears the slab's next image, counts as not leaving. One that is clear counts as leaving if it has energy to spare. That is its kinetic energy along the normal, less the binding that remains and the numerical drift of the total energy, of which a hot molecule, or one with atoms that weren't kicked, is charged only its rise's share. The binding comes from the slab and the fragment calculated apart, each neutral and as it stands. Kicks are tried until one that takes it off and one that doesn't lie within 6%. That assumes that a stronger kick never does less, which can fail where the atom runs into others or can take them with it. Where that seemed likely, a weaker kick was tried too.", "limits": "This is one site and one direction, and counts only the first flight. What leaves is taken to be neutral, and the electrons stay in their lowest state that was found. Their total spin is free to change, which a real flight may be too quick for, and would then cost more. There are no vibrations, which would spread the threshold, and no spin–orbit coupling, which would lower it for a heavy open-shell atom. It isn't the ion energy at which sputtering begins, since an ion passes on only part of its energy, and that has to be turned outwards.", "check_against_measurements": "Three thresholds in r²SCAN were checked against electron-beam damage. A threshold's largest part is the energy to free an atom, which was checked by 24 elements' cohesive energies, without zero-point or spin–orbit terms. In r²SCAN those are a mean of 0.36 eV (6%) off, and the differences between elements 0.51 eV (25%), of which 94% have the right sign. The three thresholds meet the marks that were set beforehand, and those differences miss theirs, of 20%. Neither check has a surface of this sort, so it's unchecked.", "slab": "Hf₃₂O₆₄, over 106 Å². The slab was cut from the bulk crystal, with 4 trilayers, of which the lowest is held. Its back is bare and relaxed. All that, and any count in its name, describes the surface as it was first made. A further search with nothing added, on learned potentials and then in DFT, found a rearranged form, which is the start here. Its energy against the first, in eV a cell, is -0.35 in r²SCAN+rVV10, -0.07 in RPBE and -0.15 in rev-vdW-DF2. Back bonds broken: 2 Hf–O. New ones: 2 Hf–O. A real surface needn't have this form. Its lattice is r²SCAN+rVV10's, from our DFT code. Its free atoms were relaxed in r²SCAN in VASP, to a largest force of 0.04 eV/Å.", "threshold_in_r²SCAN": {"eV": 10.2, "between_eV": [9.886, 10.43], "found": "where the spare energy vanishes, by interpolation", "the_O_leaves_just_above_it_as": "O", "ratio_to_the_frozen_removal_energy": 1.05}, "the_kicked_atoms": {"about": "In r²SCAN, before the kick. Bonds are judged by distance, up to 1.25 times the covalent radii's sum, but none is counted between a compound's cations, and only one for an H on a non-metal. Bader's charges scatter by about 0.1 e between like atoms.", "kicked_mass_Da": 16.0, "depth_of_the_O_under_the_highest_atom_Å": 0.0, "bonds_to_the_rest_Å": {"O–Hf": [1.92, 1.96]}, "Bader_charges_e": {"the_kicked_O": -1.2, "mean_of_the_atoms_that_hold_it": {"Hf": 2.55}}, "the_slab's_gap_on_these_k_points_eV": 4.29}, "frozen_removal_energy": {"about": "The energy to take the kicked atoms far away with every atom frozen, theirs and the slab's, as single points on the r²SCAN structure. The slab and the free atoms are each neutral, and each the lowest that a few starting spins led to. The other methods start from r²SCAN's electronic states, and only rVV10 has long-range dispersion. Nothing relaxes, so it's more than a desorption energy.", "eV": {"r²SCAN": 9.71, "r²SCAN+rVV10": 9.76, "PBEsol": 10.01, "RPBE": 9.1, "HSE06": 9.38}, "the_methods": "agree that it costs energy", "spread_eV": 0.91, "spread_%_of_r²SCAN's": 9.4, "moments_in_r²SCAN_μB": {"free O": 2, "the slab that is left": 0.0}}, "trials_in_r²SCAN": [{"kick_eV": 9.886, "outcome": "O comes clear, but would fall back", "after_fs": 141, "steps_calculated": 66, "highest_rise_Å": 3.81, "kinetic_energy_along_the_normal_eV": 0.01, "binding_that_remains_eV": 0.23, "spare_eV": -0.32, "gained_by_changes_of_spin_state_eV": 0.04, "drift_of_the_total_energy_%_of_the_kick": 1.0}, {"kick_eV": 10.43, "outcome": "O leaves", "after_fs": 75, "steps_calculated": 47, "highest_rise_Å": 3.73, "kinetic_energy_along_the_normal_eV": 0.65, "binding_that_remains_eV": 0.24, "spare_eV": 0.33, "gained_by_changes_of_spin_state_eV": 0.05, "drift_of_the_total_energy_%_of_the_kick": 0.8}, {"kick_eV": 13.89, "outcome": "O leaves", "after_fs": 43, "steps_calculated": 42, "highest_rise_Å": 3.74, "kinetic_energy_along_the_normal_eV": 4.23, "binding_that_remains_eV": 0.23, "spare_eV": 3.91, "gained_by_changes_of_spin_state_eV": 0.23, "drift_of_the_total_energy_%_of_the_kick": 0.6}], "the_slowest_flight_that_left": {"about": "In r²SCAN, after the kick of 10.43 eV. The rise, the kinetic energy and the pull are along the normal, for the centre of mass of the kicked atoms with any ligands that hung on them, less any that have broken away. Their moment is that within the PAW spheres, which hold only part of it.", "columns": ["fs", "rise_Å", "kinetic_energy_eV", "the_cell's_potential_energy_eV", "pull_back_eV_per_Å", "moment_μB"], "rows": [[4.94, 0.54, 8.58, 1.87, 5.8, 0.0], [10.77, 1.07, 5.26, 5.14, 6.15, 0.0], [17.06, 1.5, 3.15, 7.15, 3.1, 0.7], [26.51, 2.03, 2.07, 8.22, 1.82, 1.06], [38.19, 2.55, 1.32, 8.9, 1.11, 1.22], [52.41, 3.06, 0.9, 9.35, 0.55, 1.33], [68.89, 3.57, 0.69, 9.57, 0.28, 1.38]], "hardest_pull_eV_per_Å": 6.44, "at_a_rise_of_Å": 0.89, "as_O_comes_clear": {"angle_from_the_normal_deg": 21, "kinetic_energy_of_its_sideways_motion_eV": 0.09, "kinetic_energy_of_the_slab_eV": 0.16, "largest_move_of_an_atom_of_the_slab_Å": 0.2}}, "least_energy_of_a_particle_that_could_give_the_kick": {"about": "By the kinematics of one elastic head-on collision, from the r²SCAN threshold. They hold only for one direct hit from behind the atom, as by an electron that has crossed a thin foil, and aren't thresholds for a plasma's ions.", "an_ion_eV": {"He": 15.9, "Ne": 10.3, "Ar": 12.4, "Kr": 18.9, "Xe": 26.2}, "an_electron_keV": 69.3}, "tests_of_the_method": {"The frozen removal energy in r²SCAN on a shifted 2×2 mesh": {"eV": 9.74, "difference_eV": 0.04, "difference_%": 0.4}}, "structure": {"about": "In Å, with atoms counted from 0.", "cell": [[10.179, 0.0, 0.0], [0.0, 10.368, 0.0], [0.0, 0.0, 24.0]], "symbols": ["O", "O", "O", "O", "O", "O", "O", "O", "Hf", "Hf", "Hf", "Hf", "Hf", "Hf", "Hf", "Hf", "O", "O", "O", "O", "O", "O", "O", "O", "O", "O", "O", "O", "O", "O", "O", "O", "Hf", "Hf", "Hf", "Hf", "Hf", "Hf", "Hf", "Hf", "O", "O", "O", "O", "O", "O", "O", "O", "O", "O", "O", "O", "O", "O", "O", "O", "Hf", "Hf", "Hf", "Hf", "Hf", "Hf", "Hf", "Hf", "O", "O", "O", "O", "O", "O", "O", "O", "O", "O", "O", "O", "O", "O", "O", "O", "Hf", "Hf", "Hf", "Hf", "Hf", "Hf", "Hf", "Hf", "O", "O", "O", "O", "O", "O", "O", "O"], "positions": [[4.043, 3.686, 2.0], [4.043, 8.87, 2.0], [9.132, 3.686, 2.0], [9.132, 8.87, 2.0], [1.29, 1.035, 2.263], [1.29, 6.219, 2.263], [6.38, 1.035, 2.263], [6.38, 6.219, 2.263], [2.806, 4.949, 2.895], [2.806, 10.134, 2.895], [7.896, 4.949, 2.895], [7.896, 10.134, 2.895], [0.106, 2.399, 3.099], [0.106, 7.583, 3.099], [5.196, 2.399, 3.099], [5.196, 7.583, 3.099], [1.55, 3.67, 3.667], [1.55, 8.854, 3.667], [6.64, 3.67, 3.667], [6.64, 8.854, 3.667], [3.633, 1.3, 3.998], [3.633, 6.484, 3.998], [8.723, 1.3, 3.998], [8.723, 6.484, 3.998], [3.912, 3.978, 4.606], [3.924, 9.162, 4.564], [9.001, 3.978, 4.606], [9.013, 9.162, 4.564], [0.869, 1.602, 4.998], [0.864, 6.782, 4.985], [5.958, 1.602, 4.998], [5.954, 6.782, 4.985], [2.46, 2.815, 5.476], [2.488, 7.969, 5.442], [7.55, 2.815, 5.476], [7.578, 7.969, 5.442], [4.746, 0.224, 5.813], [4.756, 5.418, 5.831], [9.835, 0.224, 5.813], [9.846, 5.418, 5.831], [1.223, 4.16, 6.31], [1.236, 9.35, 6.271], [6.313, 4.16, 6.31], [6.325, 9.35, 6.271], [3.172, 1.286, 6.74], [3.181, 6.447, 6.682], [8.262, 1.286, 6.74], [8.27, 6.447, 6.682], [3.55, 3.797, 7.217], [3.622, 9.006, 7.095], [8.64, 3.797, 7.217], [8.712, 9.006, 7.095], [0.409, 0.97, 7.692], [0.482, 6.195, 7.665], [5.498, 0.97, 7.692], [5.572, 6.195, 7.665], [2.058, 4.954, 8.1], [2.088, 10.117, 8.031], [7.147, 4.954, 8.1], [7.177, 10.117, 8.031], [4.263, 2.328, 8.52], [4.441, 7.672, 8.468], [9.352, 2.328, 8.52], [9.53, 7.672, 8.468], [0.648, 3.675, 8.946], [0.976, 8.774, 8.95], [5.738, 3.675, 8.946], [6.066, 8.774, 8.951], [2.6, 1.273, 9.382], [2.944, 6.477, 9.28], [7.69, 1.273, 9.382], [8.033, 6.477, 9.28], [3.003, 3.954, 9.874], [3.402, 9.122, 9.684], [8.092, 3.953, 9.874], [8.492, 9.122, 9.684], [4.97, 1.571, 10.419], [5.27, 6.892, 10.379], [-0.12, 1.571, 10.419], [0.181, 6.892, 10.379], [1.342, 2.935, 10.816], [1.953, 7.867, 10.71], [6.431, 2.935, 10.816], [7.042, 7.867, 10.71], [3.332, 0.435, 11.088], [4.04, 5.427, 10.933], [8.422, 0.435, 11.088], [9.13, 5.427, 10.933], [0.298, 4.252, 11.767], [2.04, 9.466, 11.823], [5.388, 4.252, 11.767], [7.13, 9.466, 11.823], [2.504, 1.904, 12.008], [2.81, 6.518, 11.916], [7.593, 1.904, 12.008], [7.899, 6.518, 11.916]], "held_atoms": [0, 1, 2, 3, 4, 5, 6, 7, 8, 9, 10, 11, 12, 13, 14, 15, 16, 17, 18, 19, 20, 21, 22, 23], "kicked_atoms": [92], "direction_of_the_kick": [0, 0, 1], "moves_of_over_0.2_Å_by_the_end_of_the_trial_at_10.43_eV": {"O 92": [0.22, -0.55, 3.73]}}, "run_times": ["r²SCAN relaxation in VASP (96 atoms): 519 s on 16 vCPUs (AMD EPYC).", "single point in VASP (r²SCAN), 7 runs (95 to 96 atoms): 204 to 1,581 s each on 16 vCPUs (AMD EPYC, Intel Xeon).", "single points of a free atom or molecule in VASP, in several spin states (r²SCAN) (1 atoms): 37 s on 16 vCPUs (AMD EPYC).", "a leg of a r²SCAN trajectory in VASP, 8 runs (96 atoms): 2,017 to 5,156 s each on 16 vCPUs (AMD EPYC, Intel Xeon).", "single points in VASP (r²SCAN, r²SCAN+rVV10, PBEsol, RPBE), 2 runs (95 to 96 atoms): 193 to 274 s each on 16 vCPUs (AMD EPYC, Intel Xeon).", "single points of a free atom or molecule in VASP, in several spin states (r²SCAN, r²SCAN+rVV10, PBEsol, RPBE) (1 atoms): 45 s on 16 vCPUs (AMD EPYC).", "r²SCAN single point in VASP, with Bader's charges by critic2 (96 atoms): 201 s on 16 vCPUs (AMD EPYC).", "single points in VASP (r²SCAN, HSE06), 2 runs (95 to 96 atoms): 748 to 909 s each on 16 vCPUs (AMD EPYC).", "single points of a free atom or molecule in VASP, in several spin states (r²SCAN, HSE06) (1 atoms): 55 s on 16 vCPUs (AMD EPYC)."]}